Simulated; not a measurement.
{"formula": "Sb2Se3", "space_group": "Pnma", "property": "the electronic and static permittivities, Born charges and optical vibrations at Γ", "method": {"name": "the dielectric response, starting from the crystal as relaxed in HSEsol", "program": "our DFT code", "as_run": ["Our DFT code calculated the response to a field and the vibrations at Γ by perturbation theory in HSEsol, for the relaxed crystal. The force constants come from a coarser k-mesh than usual, and are corrected by the change that r²SCAN shows between the two."], "in_general": "Perturbation theory gives the electronic permittivity and, except in most magnets, the Born charges. Where it can't take the ground state's functional, another stands in. Harmonic vibrations give the ions' part. Against measurements, r²SCAN's electronic permittivity was typically 5% off (HSE06's 2%), at worst 31% high or 66% low, and the top frequency 3%. Across 120 crystals, r²SCAN's static permittivity was typically 4% off below 20, and 21% above. Our DFT code gives the electrons' response and force constants. A repeat uses VASP. Our own scripts take slopes where runs give only forces or Berry phases, impose symmetry and sum rules, find the modes, and apply Gonze and Lee's formulas."}, "notes": ["Our DFT code calculated the response to a field and the vibrations at Γ by perturbation theory in HSEsol, for the relaxed crystal. The force constants come from a coarser k-mesh than usual, and are corrected by the change that r²SCAN shows between the two."], "caution": "Some of these results are doubtful; see the notes after them.", "values": {"electronic_permittivity": null, "static_permittivity": null, "refractive_index": null, "birefringence": null, "lowest_optical_vibration_at_Γ_in_cm⁻¹": null, "highest_vibration_at_Γ_without_the_longitudinal_shift_in_cm⁻¹": null, "highest_vibration_at_Γ_with_the_longitudinal_shift_in_cm⁻¹": null}, "structure": {"cell": {"a": 11.945, "b": 3.947, "c": 11.514}, "sites": [["Sb", "4c", 0.0324, 0.25, 0.1722], ["Sb", "4c", 0.3547, 0.25, 0.9635], ["Se", "4c", 0.0514, 0.25, 0.6284], ["Se", "4c", 0.2103, 0.25, 0.3079], ["Se", "4c", 0.3711, 0.25, 0.5545]], "relaxed_in": "HSEsol", "starting_structure": "a measured one from the Crystallography Open Database"}, "notes_on_the_results": {"notes": ["This tool's values are printed only as calculated, and are too unsure to count as results. The response to a field didn't converge with the k-points of our usual mesh, and no finer one was run.", "Electronic permittivity ε∞, with the ions held: 8.79 along a, 15.99 along b and 14.88 along c, with a mean of 13.22. Well below the gap and above the vibrations, the mean gives a refractive index of 3.636, and the birefringence is 1.034.", "Born charges in e, as means over directions: Sb1 +4.65 (principal values +1.77, +5.40 and +6.78), Sb2 +4.75 (principal values +2.42, +4.44 and +7.41), Se1 −3.29 (principal values −4.33, −4.15 and −1.39), Se2 −2.86 (principal values −4.08, −3.37 and −1.14), Se3 −3.26 (principal values −4.58, −3.88 and −1.31).", "Static permittivity, with the ions free and the cell held: 12.1 along a, 106 along b and 77.0 along c, with a mean of 64.9. Of the 51.7 that the ions add to the mean, 15.3 comes from the vibration at 86 cm⁻¹ (kinetic energy 62% Se and 38% Sb), 13.5 from that at 48 cm⁻¹ (82% Sb and 18% Se) and 11.3 from that at 70 cm⁻¹ (54% Sb and 46% Se). The lowest vibration that adds 0.1 or more is at 29 cm⁻¹ (50% Sb and 50% Se), and adds 0.15. The polar vibrations' mean frequency, weighted by what each adds and taken over inverse squares, is 57 cm⁻¹.", "Optical vibrations at Γ, without the longitudinal shift, run from 19 to 239 cm⁻¹, and number 57. The lowest one's kinetic energy is 60% Sb and 40% Se, and the highest one's 58% Se and 42% Sb. With the field that a long polar wave brings, the highest frequency in any direction is 240 cm⁻¹.", "The lowest frequency is too near zero to tell whether the crystal would distort, since for such a vibration a real one under 20 cm⁻¹ can't be told from an imaginary one."], "on_the_method": {"caveats": ["This tool's values are printed only as calculated, and are too unsure to count as results.", "The lowest frequency is too near zero to tell whether the crystal would distort, since for such a vibration a real one under 20 cm⁻¹ can't be told from an imaginary one."]}}, "run_times": {"this_calculation": ["Our DFT code, HSEsol DFPT Γ-point phonons with their ground state (20 atoms, 6 k-points): 24 min on 16 vCPUs (AMD EPYC).", "Our DFT code, r²SCAN DFPT Γ-point phonons with their ground state, 2 runs (20 atoms): 2.6 min (6 k-points) and 13 min (40 k-points) on 16 vCPUs (AMD EPYC).", "Our DFT code, HSEsol single point (20 atoms, 20 k-points): 2.8 min on 16 vCPUs (AMD EPYC).", "Our DFT code, HSEsol DFPT permittivity and Born charges with their ground state (20 atoms, 20 k-points): 32 min on 32 vCPUs (Intel Xeon).", "Our DFT code, r²SCAN DFPT permittivity and Born charges with their ground state, 2 runs (20 atoms): 7.8 min (20 k-points) and 31 min (40 k-points, 960-point k-mesh for the field's response in a reduced basis) on 16 vCPUs (Intel Xeon).", "Together these used 39 vCPU-hours."]}}